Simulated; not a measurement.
{"formula": "HfGeMoO6", "space_group": "P4_2nm", "property": "electric field gradients and quadrupole couplings", "method": {"name": "r²SCAN+U (U = 2.7 eV on Mo)", "program": "dft", "known_error": "In our tests on 74 crystals, none a known magnet or with a U, 83 quadrupole couplings lay typically 10% from the measured ones, but small ones can be far off, and in four salts with nearly degenerate d orbitals Fe's Mössbauer splittings were mostly 1.6 to 3 times too large."}, "notes": ["The gradients are for atoms at rest. Vzz is the tensor's principal value of largest size. A coupling is the size of eQVzz/h, for the isotope's tabulated quadrupole moment Q (Stone, IAEA, INDC(NDS)-0833, 2021). A site's number counts its element's sites in the structure's order.", "Spin–orbit coupling is left out, which can move the gradients at and beside Hf. In our tests it moved some heavy elements' by next to nothing, and Bi's in Bi₂Se₃ by over half.", "The gradients are those of the magnetic state, whose order, uneven filling of the orbitals or slight distortion can give a site a gradient or an asymmetry that the structure's symmetry forbids. Where it makes a site's atoms differ, the largest is given. An NQR line leaves out the hyperfine field of that order, which would split it.", "The remaining notes are on the crystal's structure and ground state.", "The gap in r²SCAN+U may be too narrow, but a U on Mo or W can also open a gap in a crystal that is really a metal.", "r²SCAN+U can choose the wrong magnetic order, or give one to a crystal that really has none."], "caution": "Some of these results are doubtful; see the notes after them.", "structure": {"cell": {"a": 4.65, "c": 9.259}, "sites": [["Hf", "2a", 0, 0, 0], ["Ge", "2a", 0, 0, 0.3376], ["Mo", "2a", 0, 0, 0.6715], ["O", "4c", 0.1868, 0.1868, 0.4942], ["O", "4c", 0.1936, 0.1936, 0.1813], ["O", "4c", 0.2117, 0.2117, 0.8365]], "relaxed_in": "r²SCAN+U (U = 2.7 eV on Mo)", "starting_structure": "a calculated one from the Alexandria database"}, "values": {"sites": {"Hf": {"Vzz_1e21_V_per_m2": 16.0, "asymmetry": 0.1, "isotope": "177Hf", "quadrupole_coupling_size_MHz": 1307, "highest_NQR_line_MHz": 280}, "Ge": {"Vzz_1e21_V_per_m2": 1.75, "asymmetry": 0.17, "isotope": "73Ge", "quadrupole_coupling_size_MHz": 8.29, "highest_NQR_line_MHz": 1.38}, "Mo": {"Vzz_1e21_V_per_m2": -17.5, "asymmetry": 0.69, "isotope": "95Mo", "quadrupole_coupling_size_MHz": 9.31, "highest_NQR_line_MHz": 2.59}, "O1": {"Vzz_1e21_V_per_m2": 6.37, "asymmetry": 0.83, "Vzz_axis": "at 22° to its shortest bond (to Ge)", "isotope": "17O", "quadrupole_coupling_size_MHz": 3.94, "highest_NQR_line_MHz": 1.07}, "O2": {"Vzz_1e21_V_per_m2": 6.49, "asymmetry": 0.3, "Vzz_axis": "towards a neighbouring Ge", "isotope": "17O", "quadrupole_coupling_size_MHz": 4.02, "highest_NQR_line_MHz": 1.18}, "O3": {"Vzz_1e21_V_per_m2": 8.13, "asymmetry": 0.66, "Vzz_axis": "at 14° to its shortest bond (to Ge)", "isotope": "17O", "quadrupole_coupling_size_MHz": 5.03, "highest_NQR_line_MHz": 1.41}}}, "ground_state": {"method": "r²SCAN+U", "program": "dft", "energy_above_hull_meV_per_atom": 80, "magnetic_order": "antiferromagnetic"}, "notes_on_the_results": {"notes": ["By Löwdin's projections, O1's p orbital along the axis of Vzz holds 1.58 electrons, and the two across it 1.72 each on average; O2's p orbital along the axis of Vzz holds 1.57 electrons, and the two across it 1.72 each on average; O3's p orbital along the axis of Vzz holds 1.55 electrons, and the two across it 1.73 each on average. These counts move charge from anions to cations, so they compare only between sites with like neighbours, and to about 0.03 electron. In our tests an imbalance of under 0.2 electron followed the gradient poorly.", "Where the asymmetry is near 1, Vzz's sign and axis say little.", "The remaining notes are on the crystal's structure and ground state.", "The electrons with a U may settle in several states, and this is the lowest that a search found in this cell."]}, "run_times": {"this_property": ["r²SCAN+U single point with electric field gradients (36 atoms, 100 k-points, spin-polarised): 32 s on 16 vCPUs (AMD EPYC).", "r²SCAN+U single point (36 atoms, 100 k-points, spin-polarised): 44 s on 16 vCPUs (AMD EPYC).", "Together these used 20 vCPU-minutes."]}}